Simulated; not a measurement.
{"formula": "LaY2Rh2", "space_group": "Cmcm", "property": "Bader charges", "method": {"name": "r²SCAN, with Bader's analysis of the density", "program": "our DFT code", "known_error": "In our tests on over 100 crystals, our DFT code's and VASP's mean charges of an element differed by 0.01 e in the median, and by about 0.3 e at most, in perchlorates, where our DFT code's match a calculation with all the electrons."}, "notes": ["Sites are numbered by element in the order of the structure's list, and are given only where an element's atoms differ by 0.05 e or more.", "A Bader charge is not an oxidation state: in a salt it's usually smaller, and in an alloy it also counts how the atoms share the space.", "Our own script averages the atoms' charges, and gives any maximum of the density on a bond between two like atoms of a non-metal or metalloid to those atoms.", "Electrons between the atoms, as in an electride, count as an atom's unless the density has a maximum there."], "values": {"mean_charges_e": {"La": 1.19, "Y": 1.48, "Rh": -2.08}, "charges_of_unlike_sites_e": {"Rh1": -1.94, "Rh2": -2.21}, "mean_basin_volumes_Å3": {"La": 24.4, "Y": 18.4, "Rh": 33.1}}, "structure": {"cell": {"a": 3.864, "b": 13.215, "c": 9.978}, "sites": [["La", "4c", 0, 0.0961, 0.25], ["Y", "8f", 0, 0.355, 0.0699], ["Rh", "4a", 0, 0, 0], ["Rh", "4c", 0, 0.7555, 0.25]], "relaxed_in": "r²SCAN", "starting_structure": "a calculated one from the Alexandria database"}, "ground_state": {"method": "r²SCAN", "program": "our DFT code", "energy_above_hull_meV_per_atom": 64, "magnetic_order": "none"}, "run_times": {"this_property": ["Our DFT code, r²SCAN single point with Bader charges (10 atoms, 432 k-points): 8 s on 16 vCPUs (AMD EPYC)."]}}